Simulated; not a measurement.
{"formula": "Ba6RhO2", "space_group": "C2/m", "property": "relaxed structure and formation energy", "method": {"name": "r²SCAN+rVV10", "program": "dft", "known_error": "On layered crystals in our tests, it missed measured formation enthalpies by 0.08 eV per atom and volumes by 1.9% on average. Its competing phases and elements may have used any of our builds. Put on one zero, their energies agreed within 0.13 meV per atom in nine of ten, but about one magnetic run in fifty ended in another state."}, "notes": ["A learned potential took the relaxation's first steps, and DFT finished it. No distortion of lower symmetry was looked for, except any that an order of spins or orbitals brings, so the crystal may be unstable against one.", "In our tests the cohesive energies of 22 transition metals missed by 0.4 eV per atom on average, and a compound carries its elements' errors in proportion.", "The states at the Fermi level are averaged over about 0.1 eV.", "A label such as Ba1 counts that element's sites, in the structure's order.", "The formation energy is relative to bcc Ba, fcc Rh and O₂ molecules."], "caution": "Some of these results are doubtful; see the notes after them.", "values": {"formation_energy_eV_per_atom": -1.272, "cohesive_energy_eV_per_atom": 4.04, "band_gap_eV": 0.0, "states_at_fermi_level_per_eV_per_atom": 0.43, "unenhanced_sommerfeld_coefficient_mJ_per_K2_per_mol_of_atoms": 1.0, "density_g_per_cm3": 4.16, "volume_Å3_per_atom": 42.51, "magnetic_order": "antiferromagnetic", "kind_of_order_is_decided_in_this_method": true, "net_moment_μB_per_formula_unit": 0.0, "dimensions_of_bonding": 2, "is_polar": false, "nearest_neighbours_Å": {"Ba–O": 2.44, "Ba–Rh": 3.0}, "neighbours": {"Ba1": "1 O at 2.44 Å and 1 Rh at 3.23 Å (O–Ba–Rh 164°)", "Ba2": "3 O (1 at 2.52 and 2 at 2.57 Å) [BaO₃, with angles of 82 and 116°]", "Ba3": "2 Rh at 3.00 Å (93° apart)", "Rh": "6 Ba (4 at 3.00 and 2 at 3.23 Å) [octahedron, angles 87 to 93°]", "O": "4 Ba (1 at 2.44, 1 at 2.52 and 2 at 2.57 Å)"}, "shortest_distances_of_other_pairs_Å": {"Ba–Ba": 3.84}, "energy_above_hull_meV_per_atom": null}, "structure": {"cell": {"a": 14.506, "b": 4.355, "c": 12.163, "beta": 95.23}, "sites": [["Ba", "4i", 0.1115, 0, 0.2422], ["Ba", "4i", 0.1738, 0, 0.5852], ["Ba", "4i", 0.3769, 0, 0.0725], ["Rh", "2a", 0, 0, 0], ["O", "4i", 0.2324, 0, 0.3961]], "relaxed_in": "r²SCAN+rVV10", "before_relaxation": {"source": "a calculated one from the Alexandria database", "space_group": "C2/m", "cell": {"a": 14.972, "b": 4.45, "c": 12.371, "beta": 95.79}, "sites": [["Ba", "4i", 0.1075, 0, 0.242], ["Ba", "4i", 0.1786, 0, 0.5867], ["Ba", "4i", 0.3775, 0, 0.0688], ["Rh", "2a", 0, 0, 0], ["O", "4i", 0.2303, 0, 0.3958]]}}, "notes_on_the_results": {"notes": ["The energy above the hull has no value, since the competing phases weren't searched for spins that no one atom holds, which could lower them too. Nor were the elements, so the formation energy may be too low. The crystal's state without spin lies at least 99 meV per atom above the hull, by our list of measured and predicted phases in the same method, and perhaps much more.", "Through its 1 O, Ba1 shares corners with 3 Ba (Ba–O–Ba 114 to 115°). Through its 3 O, Ba2 shares edges with 2 Ba, and corners with 5 Ba (Ba–O–Ba 114 to 116°). That count leaves out Rh.", "The strongest bonds, judged by their lengths, form layers, and the shortest contact between those is Ba–Ba at 4.50 Å.", "The spin density's absolute value adds up to 2.24 μB per formula unit, and the moments within atomic spheres, without their signs, to 0.06. Before it's relaxed, this state lies 15.6 meV per atom below the one without spin. Another pattern of the spins is too close in energy to rank, so the pattern is in doubt, and with it the bands near the Fermi level. DFT often gives a metal weak moments that the real one lacks, so this one's may not be real.", "The lowest ferrimagnetic state lies 5.2 meV per atom above this one, with the full k-points and before either is relaxed.", "The Ba–Ba contact of 4.50 Å isn't counted as a bond, but is at most 5% longer than the bonds in Ba metal, so the crystal's bonding may well be three-dimensional after all."]}, "run_times": {"relaxation_and_ground_state": ["The learned potential PET-MAD, first guess at the structure, which DFT may not use (9 atoms): 15 s on 4 vCPUs (AMD EPYC).", "r²SCAN+rVV10 single point (9 atoms, 24 k-points, spin-polarised): 27 s on 4 vCPUs (AMD EPYC).", "r²SCAN+rVV10 single point, 2 runs (9 atoms, 144 k-points, light settings): 10 s and 19 s (spin-polarised) on 16 vCPUs (AMD EPYC).", "r²SCAN+rVV10 relaxation, 2 runs (9 atoms): 16 s (225 k-points, 2 steps) and 26 s (108 k-points, 7 steps) on 16 vCPUs (AMD EPYC).", "r²SCAN+rVV10 single point, 19 runs: from 19 s (9 atoms, 48 k-points, light settings) to 3.2 min (9 atoms, 320 k-points, spin-polarised) on 4 vCPUs (Intel Xeon), summing to 30 min.", "r²SCAN+rVV10 single point, 2 runs (18 atoms, 160 k-points, spin-polarised): 79 to 84 s each on 16 vCPUs (Intel Xeon).", "r²SCAN+rVV10 relaxation, 2 runs (18 atoms, spin-polarised): 3.3 min (160 k-points, 2 steps) and 4.0 min (54 k-points, 5 steps) on 16 vCPUs (Intel Xeon).", "r²SCAN+rVV10 single point with band energies (18 atoms, 160 k-points, bands at 105 k-points, spin-polarised): 3.8 min on 16 vCPUs (Intel Xeon).", "Together these used 6.1 vCPU-hours."]}}